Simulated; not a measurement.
{"formula": "MgAg2Au6", "space_group": "C2/m", "property": "plasma frequency and Fermi velocity", "method": {"name": "r²SCAN", "program": "The DFT code and BoltzTraP2 26.3.1", "known_error": "In our tests on 28 metals, its plasma frequencies missed the measured ones by 13% in the median and were mostly too high, most of all in the magnets Fe and FeSn, at 1.7 and 2.6 times the measured."}, "notes": ["BoltzTraP2 interpolated the bands from 2713 irreducible k-points. The sums over the Fermi surface are at 300 K, without spin–orbit coupling. The plasma frequency is Drude's, unscreened. All electrons are taken to have one mean free path λ, which isn't calculated. Correlations that make electrons heavier are left out."], "caution": "The crystal's structure or ground state is in some doubt; see the notes after the results.", "structure": {"cell": {"a": 7.294, "b": 8.207, "c": 5.45, "beta": 99.44}, "sites": [["Mg", "2a", 0, 0, 0], ["Ag", "4i", 0.3327, 0, 0.3329], ["Au", "4h", 0, 0.165, 0.5], ["Au", "8j", 0.1672, 0.3336, 0.1656]], "relaxed_in": "r²SCAN", "starting_structure": "a calculated one from the Alexandria database"}, "values": {"plasma_frequency_eV": 7.79, "rms_fermi_velocity_1e5_m_per_s": 12.6, "resistivity_times_mean_free_path_1e-16_ohm_m2": 10.5, "lowest_plasma_frequency_eV": 7.65, "highest_plasma_frequency_eV": 7.88, "resistivity_times_mean_free_path_along_best_axis_1e-16_ohm_m2": 10.3, "resistivity_times_mean_free_path_along_worst_axis_1e-16_ohm_m2": 10.9}, "ground_state": {"method": "r²SCAN", "program": "dft", "energy_above_hull_meV_per_atom": 67, "magnetic_order": "none"}, "notes_on_the_results": {"notes": ["The plasma frequency is 7.88 eV at 23° from [10−1], 7.84 along b and 7.65 at 6° from [101], with a root mean square of 7.79. On their own k-mesh, these sums have 0.26 states per eV and atom at the Fermi level.", "The resistivity times λ is 10.9 × 10⁻¹⁶ Ω m² at 5° from [101] and 10.3 across that direction, with a harmonic mean of 10.5.", "The remaining notes are on the crystal's structure and ground state.", "The crystal's relaxation moved far from the starting structure.", "The crystal's structure is within 0.1 Å of space group R-3m."]}, "run_times": {"this_property": ["r²SCAN single point with band energies, 10 runs (9 atoms, 270 k-points): from 10 s (bands at 358 k-points) to 42 s (bands at 904 k-points) on 16 vCPUs, summing to 4.2 min.", "BoltzTraP2, band interpolation and Boltzmann transport, 4 runs (9 atoms): from 13 s (6 bands, 358 irreducible k-points) to 48 s (6 bands, 2,713 irreducible k-points) on 4 vCPUs (AMD EPYC), summing to 93 s.", "Together these used 74 vCPU-minutes."]}}